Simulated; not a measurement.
{"formula": "ZrSnS3", "space_group": "Pnma", "property": "relaxed structure and ground state", "method": {"name": "MS2", "program": "VASP 6.6.1", "in_general": "The crystal is relaxed with density functional theory in VASP, a plane-wave PAW code, using MS2, a meta-GGA functional, with spin. DFT starts from a learned potential's guess (PET-MAD or PET-OMat) where that lies near the starting structure, and from the starting structure too where the guess goes far. A few collinear magnetic orders are tried wherever a moment survives, and the relaxation keeps the starting symmetry unless such an order lowers it. All this is at 0 K, for perfectly ordered crystals, without zero-point energy, spin–orbit coupling, a Hubbard U or long-range dispersion forces. VASP gives the energies, forces and stresses, and our own optimiser moves the atoms and the cell, with the stress corrected for the finite cutoff. In our tests, runs on one structure settled in states up to 0.17 eV per atom apart, and volumes were up to 8% too small."}, "values": {"volume_Å3_per_atom": 24.36, "density_g_per_cm3": 4.17, "formation_energy_eV_per_atom": -1.202, "band_gap_eV": 1.11, "least_direct_gap_eV": 1.11, "magnetic_order": "none"}, "structure": {"cell": {"a": 9.386, "b": 3.72, "c": 13.952}, "sites": [["Zr", "4c", 0.1603, 0.25, 0.0486], ["Sn", "4c", 0.0501, 0.25, 0.6702], ["S", "4c", 0.012, 0.25, 0.8927], ["S", "4c", 0.172, 0.25, 0.4936], ["S", "4c", 0.2679, 0.25, 0.2157]], "relaxed_in": "MS2", "starting_structure": "a measured one from the Crystallography Open Database", "before_relaxation": {"space_group": "Pnma", "cell": {"a": 9.188, "b": 3.717, "c": 13.839}, "sites": [["Zr", "4c", 0.1638, 0.25, 0.0495], ["Sn", "4c", 0.0367, 0.25, 0.6715], ["S", "4c", 0.0123, 0.25, 0.8924], ["S", "4c", 0.1682, 0.25, 0.4918], ["S", "4c", 0.2742, 0.25, 0.2166]]}}, "measured": ["Measured at 295 K: a = 9.188 Å, b = 3.717 Å and c = 13.839 Å (Meetsma et al., Acta Crystallographica C, 1993; COD 2001131). The relaxed volume is 3.1% larger. In the measured cell, the relaxed fractional coordinates put every atom within 0.13 Å of its measured place."], "notes_on_the_results": {"notes": ["Relaxed ZrSnS₃: space group Pnma, 20 atoms in the primitive cell, 24.36 Å³ per atom, 4.17 g/cm³", "Neighbours: Zr has 6 S at 2.54 to 2.60 Å [ZrS₆ octahedron, angles 86 to 95°]. Sn has 4 S (2 at 2.60, 1 at 2.72 and 1 at 3.12 Å) [SnS₄, all to one side, with angles of 80, 87, 91 and 162°; 2 more S at 3.61 Å]. S1 has 3 Zr (1 at 2.58 and 2 at 2.60 Å) and 1 Sn at 3.12 Å. S2 has 2 Zr at 2.55 Å and 1 Sn at 2.72 Å. S3 has 1 Zr at 2.54 Å and 2 Sn at 2.60 Å. The shortest Zr–Sn distance is 3.70 Å, Zr–Zr 3.72 Å and Sn–Sn 3.72 Å.", "The strongest bonds, judged by their lengths, form chains, and the shortest contact between those is Sn–S at 3.12 Å.", "DFT ends in this structure both from the starting structure and from a learned potential's guess.", "Formation energy: −1.202 eV per atom, from hcp Zr (space group P6_3/mmc), white Sn (space group I4_1/amd; MS2 puts this form 43 meV per atom lower than grey Sn) and orthorhombic S₈ (space group Fddd).", "Magnetism: no moments survive from a start with parallel spins.", "Band gap (MS2): 1.11 eV, direct, at a point near k = (0.2, 0, 0). Here k is in the reciprocal axes of the conventional cell."]}, "run_times": {"this_calculation": ["VASP, MS2 single point, 2 runs (20 atoms, 12 k-points, spin-polarised, light settings): 7.1 to 7.3 min each on 4 vCPUs (AMD EPYC).", "The learned potential PET-OMat, finite-difference Hessian to precondition DFT's relaxation, 3 runs (20 atoms): 10 to 13 s each on 4 vCPUs, summing to 35 s.", "VASP, MS2 relaxation, 3 runs (20 atoms): from 13 min (8 k-points, 5 steps) to 26 min (12 k-points, 10 steps) on 16 vCPUs, summing to 55 min.", "VASP, MS2 single point with band energies (20 atoms, 20 k-points, bands at 118 k-points): 29 min on 16 vCPUs (Intel Xeon).", "Together these used 23 vCPU-hours."]}}